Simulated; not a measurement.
{"formula": "CuO", "space_group": "P4_2/mmc", "property": "relaxed structure and ground state", "method": {"name": "optB86b-vdW", "program": "VASP 6.6.1", "in_general": "The crystal is relaxed with density functional theory in VASP, a plane-wave PAW code, using optB86b-vdW, a nonlocal van der Waals functional, with spin. DFT starts from a learned potential's guess (PET-MAD or PET-OMat) where that lies near the starting structure, and from the starting structure too where the guess goes far. A few collinear magnetic orders are tried wherever a moment survives, and the relaxation keeps the starting symmetry unless such an order lowers it. All this is at 0 K, for perfectly ordered crystals, without zero-point energy, spin–orbit coupling or a Hubbard U. VASP gives the energies, forces and stresses, and our own optimiser moves the atoms and the cell, with the stress corrected for the finite cutoff."}, "structure": {"cell": {"a": 2.916, "c": 5.148}, "sites": [["Cu", "2c", 0, 0.5, 0], ["O", "2e", 0, 0, 0.25]], "relaxed_in": "optB86b-vdW", "starting_structure": "a measured one from the Crystallography Open Database", "before_relaxation": {"space_group": "C2/c", "cell": {"a": 4.684, "b": 3.423, "c": 5.129, "beta": 99.54}, "sites": [["Cu", "4c", 0.25, 0.25, 0], ["O", "4e", 0, 0.0816, 0.25]]}}, "values": {"volume_Å3_per_atom": 10.94, "density_g_per_cm3": 6.04, "formation_energy_eV_per_atom": -0.692, "band_gap_eV": 0.0, "magnetic_order": "none"}, "measured": ["The calculation began from the structure of COD 7212242 (Volanti et al., CrystEngComm, 2010, doi:10.1039/b922978g)."], "notes_on_the_results": {"notes": ["Relaxed CuO: space group P4_2/mmc, 4 atoms in the primitive cell, 10.94 Å³ per atom, 6.04 g/cm³", "The crystal began in space group C2/c with 4 atoms in the primitive cell, and ended within 0.03 Å of this higher symmetry.", "Neighbours: Cu has 4 O at 1.94 Å and 4 Cu at 2.92 Å [CuO₄ square, angles 83 to 97°]. O has 4 Cu at 1.94 Å.", "DFT ends in this structure both from the starting structure and from a learned potential's guess.", "Formation energy: −0.692 eV per atom, from fcc Cu (space group Fm-3m) and O₂ molecules.", "Magnetism: no moments. No lower state came from starting with parallel or opposed spins.", "Band gap (optB86b-vdW): none, so it is a metal. The density of states at the Fermi level, averaged over about 0.1 eV, is 0.55 per eV per atom."]}, "run_times": {"this_calculation": ["VASP, optB86b-vdW single point, 12 runs (light settings): from 18 s (4 atoms, 100 k-points, spin-polarised) to 92 s (8 atoms, 150 k-points, spin-polarised) on 16 vCPUs, summing to 8.6 min.", "The learned potential PET-OMat, finite-difference Hessian to precondition DFT's relaxation, 4 runs (4 atoms): 9 to 11 s each on 4 vCPUs (AMD EPYC), summing to 41 s.", "VASP, optB86b-vdW relaxation, 4 runs (4 atoms): from 56 s (192 k-points, 3 steps) to 3.6 min (2,366 k-points, 3 steps) on 16 vCPUs, summing to 9.5 min.", "VASP, optB86b-vdW single point with band energies (4 atoms, 980 k-points, bands at 380 k-points): 42 s on 16 vCPUs (AMD EPYC).", "Together these used 5.1 vCPU-hours."]}}